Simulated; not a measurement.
{"formula": "MgZrN2", "space_group": "R-3m", "property": "refractive index and optical absorption", "method": {"name": "r²SCAN by independent particles, moved to HSE06's gap, without excitons, local fields, phonons or spin–orbit coupling", "program": "dft", "known_error": "In our tests on 54 crystals with direct gaps over 1.2 eV, it missed the refractive index measured below the gap by 3% on average, while Abbe numbers were about a quarter too high, and absorption near the edge was often only half the measured."}, "notes": ["The onsets share the error of HSE06's gap. In our tests on 150 semiconductors to which it gave 1 to 4 eV, HSE06 missed the measured gap by 0.3 eV on average, and was up to about 1 eV too narrow in ionic ones.", "Coordinates of k are in the reciprocal axes of the conventional cell.", "The remaining notes are on the crystal's structure and ground state.", "The gap in r²SCAN is typically 20 to 30% too narrow, by our tests."], "caution": "Some of these results are doubtful; see the notes after them.", "structure": {"cell": {"a": 3.214, "c": 15.383}, "sites": [["Mg", "3a", 0, 0, 0], ["Zr", "3b", 0, 0, 0.5], ["N", "6c", 0, 0, 0.2461]], "relaxed_in": "r²SCAN", "starting_structure": "a calculated one from the Alexandria database"}, "values": {"refractive_index_at_long_wavelengths": 2.67, "electronic_permittivity": 7.11, "refractive_index_at_589_nm": 2.86, "refractive_index_at_589_nm_by_polarisation": {"across c": 2.94, "along c": 2.69}, "birefringence_at_long_wavelengths": 0.209, "birefringence_at_589_nm": 0.244, "abbe_number": null, "onset_of_direct_absorption_at_1_per_μm_eV": 3.18, "onset_above_band_gap_eV": 1.14, "onset_of_direct_absorption_at_10_per_μm_eV": 3.23, "direct_absorption_at_589_nm_per_μm": 0, "efficiency_of_an_ideal_solar_cell_0.5_μm_thick_by_direct_absorption_percent": 1.7}, "ground_state": {"method": "r²SCAN", "program": "dft", "energy_above_hull_meV_per_atom": 11, "magnetic_order": "none"}, "notes_on_the_results": {"notes": ["Every transition is moved up by 0.69 eV, which makes the least direct gap 3.18 eV, as in HSE06. The band gap in HSE06 is 2.04 eV, and without phonons nothing is absorbed between the two.", "The transition across r²SCAN's least direct gap, at the zone-boundary point k = (0, 0.5, 1), is allowed: its Kane energy 2|p|²/m is 4.82 eV, as a mean over polarisations (5.0 across c and 4.5 along c). That is summed over the 2 transitions within about 0.03 eV of the lowest.", "Up to 10 eV, the mean ε₂, smoothed, has peaks of 12 at 4.5 eV, 9.2 at 7.6 eV and 10 at 9.2 eV.", "The mean index rises by 0.1843 from 656 to 486 nm, for an Abbe number of 10.1, which doesn't count, since with phonons the crystal would absorb some of that light across its indirect gap.", "Sunlight (AM1.5G) offers 13.7 mA/cm² above the band gap of 2.04 eV, of which a film 500 nm thick on a mirror, with no reflection at its front, absorbs 1.1 by direct transitions. With only the radiative loss of a perfect absorber with that gap, a film's efficiency would be 1.7%. With so indirect a gap a real film also absorbs with a phonon's help, as silicon does, and could be far more efficient.", "The remaining notes are on the crystal's structure and ground state.", "The crystal lies 11 meV per atom above another structure of this formula, one from the Materials Project in space group I4_1/amd."]}, "run_times": {"this_property": ["HSE06 single point with band energies (4 atoms, 432 k-points, bands at 2 k-points): 8 s on 16 vCPUs (AMD EPYC).", "r²SCAN single point with independent-particle optics, 2 runs (4 atoms, 432 k-points): 3 s (1 k-point for the optics, 12 empty bands) and 11 s (17 empty bands) on 4 vCPUs (AMD EPYC).", "Together these used 3.1 vCPU-minutes."]}}